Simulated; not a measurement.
{"material": "amorphous SiO₂/largely crystalline HfO₂ with an oxide layer of 50% B and 50% Ba, at 10.9×10¹⁴ cations/cm²", "family": "thinner and thicker dipole layers between amorphous silica and largely crystalline hafnia", "design": {"dopant": "B", "codopant": "Ba", "share": 50, "cations": 12}, "added_cations_1e14_per_cm2": {"B": 5.44, "Ba": 5.44}, "method": "Learned potentials made this structure. NEP89 quenched the two films, and PET-MAD relaxed them, and then, with every mass set to 25 u, melted the middle of the stack at 5000 K, held it at 3200 K for 4.5 ps, cooled it to 1400 K in 9 ps and then to 100 K, and relaxed it. r²SCAN at 500 eV (PAW, Γ point, dipole correction) then relaxed it for up to 12 steps, towards 0.12 eV/Å. Atoms tagged 0 stayed where the potentials put them, and those tagged 2 moved as one body. The undoped stacks' and crystalline oxides' values were calculated beforehand in the DFT code, with the same PAW files. A threshold shift is the vacuum step of a blank, which is the same stack with a layer of HfO₂, less this stack's. The blank's layer has as many cations as this one. What HSE06 adds to the blank is taken from a blank with eight. No cell was tested for whether bonds still join the silica to the hafnia.", "check_against_measurements": "At this dose the method failed its check. With La, Al and Y, mean shifts from the blank were 0.37 V off, where predicting no shift gives 0.29, though the three came out in the measured order. From the stack with no layer, which wasn't the check's zero, they were 0.20 V off. The measured values were interpolated or scaled from other doses, and the other elements and quantities are unchecked at this one. No measured shift was compared for B. No measured shift was compared for Ba.", "limits": "There is no silicon channel, gate metal or fixed charge, and the layer was put at the interface by hand. The potentials have no explicit long-range electrostatics. PET-MAD's energies favour large dipoles more than r²SCAN's do, so it probably exaggerates differences between layers. The slab's free faces can set its gap. The melt's height is fixed by an assumed volume for each oxide, which the added thickness mostly repeats.", "note": "This is one small glass. Its step scatters from glass to glass by 0.6 to 1.2 V, depending on the layer, so only the mean of many is a prediction. A state's shares are as the DFT code divides it among the atoms, and another division would give other shares.", "zero_of_the_shifts": "The blank only adds HfO₂ to HfO₂, which should shift nothing, yet its vacuum step lies 0.41 ± 0.05 V from that of the stack with no layer, for an unknown cause. So the zero of these shifts is unsure by about that much, and those from the blank were mostly more negative than the measured ones.", "threshold_shift_of_all_cells_V": {"mean": -1.171, "standard_error": 0.091, "cells": 126, "mean_from_the_stack_with_no_layer": -0.758}, "r2SCAN": {"vacuum_step_hafnia_less_silica_eV": 1.92, "slab_gap_eV": 2.467, "highest_filled_state_shares": {"Si": 0.0, "O": 0.94, "Hf": 0.04, "B": 0.0, "Ba": 0.01}, "lowest_empty_state_shares": {"Si": 0.25, "O": 0.72, "Hf": 0.0, "B": 0.0, "Ba": 0.02}, "threshold_shift_V": -3.525, "largest_force_left_eV_per_angstrom": 0.091, "dopants": {"B": {"effective_coordination_number": 3.11, "oxygen_bond_angstrom": 1.393, "share_of_its_oxygens_on_Si": 0.12, "share_of_its_oxygens_on_Hf": 0.56}, "Ba": {"effective_coordination_number": 5.41, "oxygen_bond_angstrom": 2.703, "share_of_its_oxygens_on_Si": 0.35, "share_of_its_oxygens_on_Hf": 0.5}}, "Si_O_Si_bridges": 45, "oxygens_on_one_Si": 6, "O_O_bonds": 0}, "structure_from_the_learned_potentials": {"cell_angstrom": [10.5, 10.5, 30.0], "elements": "Si Si Si O Si O Si O O O O Si Si Si Si O O Si O Si Si O O Si O Si O O Si O O Si O Si O Si Si O Si Si Si O O O O O O O O Si O O O O Si O O O O O O O O O O O O O O O O O O Hf Hf O O O O O O O O O Hf O O O O O O O O Hf O O O Hf O Hf O O Hf O Hf Hf Hf O O O Hf O O Hf Hf O O Hf O O Hf Hf O O O Hf Hf O O Hf Hf O Hf O O O O Hf Hf O O Hf O O B Ba Ba O B O O B O B O O B O B O O O O Ba Ba Ba Ba O O O O", "tags": "101111000111011101011101101001101000010001110000010101001001000001010111211112112111222122212111221211221122222222112222112121111211212112121221111111111111111111111111111", "positions_angstrom": [[3.423, 6.378, 13.117], [4.583, 10.281, 5.983], [5.712, 6.018, 10.961], [0.77, 9.101, 9.524], [9.703, 10.345, 13.795], [8.481, 4.077, 9.884], [7.96, 3.932, 8.369], [3.571, 0.845, 5.225], [2.392, 4.998, 7.487], [0.667, 0.986, 10.562], [5.733, 6.877, 9.526], [8.724, 6.742, 11.868], [2.43, 1.911, 5.742], [1.672, 10.258, 10.317], [4.718, 3.057, 10.366], [2.963, 0.433, 9.555], [4.439, 0.126, 7.586], [2.273, 4.791, 10.783], [9.932, 1.533, 7.241], [9.734, 4.082, 10.943], [9.653, 1.126, 11.073], [4.642, 6.663, 11.976], [4.771, 2.489, 8.764], [2.147, 9.332, 13.293], [5.566, 4.432, 10.61], [3.667, 1.329, 8.388], [2.881, 5.93, 9.729], [2.744, 3.464, 5.314], [8.448, 7.494, 6.54], [8.794, 7.456, 13.252], [2.285, 9.748, 11.713], [3.612, 7.319, 6.27], [2.397, 5.398, 12.271], [7.721, 10.218, 5.801], [0.664, 5.128, 5.621], [2.115, 6.365, 8.318], [6.062, 6.389, 8.008], [9.512, 2.627, 11.624], [2.249, 4.91, 5.862], [8.604, 1.15, 8.095], [9.87, 1.815, 5.638], [3.179, 3.432, 10.661], [9.214, 0.051, 12.182], [9.246, 7.595, 10.499], [9.361, 3.34, 5.3], [0.924, 1.578, 5.173], [7.606, 2.42, 7.91], [9.434, 7.773, 7.818], [8.337, 8.736, 5.499], [10.253, 7.82, 9.234], [4.711, 6.505, 7.148], [5.299, 1.792, 11.202], [7.852, 10.403, 7.414], [7.127, 7.26, 18.969], [9.651, 4.77, 6.044], [9.295, 4.494, 7.616], [0.652, 6.529, 8.952], [6.132, 10.405, 5.456], [3.072, 6.178, 5.214], [9.482, 5.301, 11.952], [4.128, 8.732, 5.684], [7.008, 7.414, 7.234], [8.808, 6.131, 5.709], [6.715, 4.896, 7.998], [2.352, 7.602, 7.28], [0.591, 9.446, 13.738], [8.712, 0.802, 5.058], [2.612, 7.788, 13.349], [2.51, 1.845, 7.369], [8.736, 0.813, 9.69], [8.57, 9.757, 14.724], [0.767, 4.254, 10.436], [8.591, 1.738, 24.869], [3.156, 7.092, 20.685], [8.228, 0.096, 20.837], [0.684, 1.64, 17.349], [4.349, 10.414, 19.234], [8.56, 3.489, 22.914], [5.255, 0.171, 15.398], [5.649, 1.669, 17.335], [0.906, 8.724, 24.942], [9.751, 7.176, 19.306], [7.103, 5.348, 21.121], [0.984, 3.451, 19.568], [4.715, 5.226, 23.398], [8.594, 8.73, 24.878], [8.558, 10.477, 22.922], [1.959, 8.737, 21.223], [5.835, 3.48, 23.102], [3.345, 1.731, 24.88], [8.564, 6.988, 22.913], [4.409, 1.67, 21.264], [0.59, 6.982, 23.113], [2.804, 3.378, 20.712], [8.986, 4.632, 18.85], [9.676, 5.24, 21.241], [3.346, 8.721, 24.869], [7.304, 6.979, 24.495], [1.848, 1.568, 20.941], [9.971, 5.234, 23.4], [8.811, 2.369, 18.792], [6.093, 8.643, 17.412], [7.299, 3.484, 24.495], [3.312, 6.96, 22.92], [8.352, 6.999, 20.753], [3.07, 10.453, 20.815], [9.971, 8.729, 23.411], [3.305, 10.483, 22.924], [3.306, 3.47, 22.915], [3.344, 5.217, 24.875], [9.971, 1.732, 23.407], [0.904, 1.732, 24.937], [0.901, 5.232, 24.932], [7.302, 10.481, 24.503], [5.77, 8.795, 19.602], [7.703, 7.095, 16.565], [0.583, 3.482, 23.116], [2.056, 10.478, 24.512], [6.155, 8.727, 24.926], [0.584, 10.479, 23.129], [8.354, 3.509, 20.704], [0.063, 2.586, 15.773], [6.15, 5.23, 24.924], [1.677, 10.283, 19.151], [8.591, 5.238, 24.865], [0.53, 5.482, 19.302], [5.508, 1.793, 19.526], [3.817, 2.986, 19.096], [6.835, 0.082, 19.316], [2.054, 6.974, 24.505], [0.466, 8.753, 19.825], [4.508, 8.764, 21.298], [4.714, 1.731, 23.404], [9.691, 8.714, 21.364], [6.152, 1.737, 24.928], [9.666, 1.767, 21.192], [7.221, 8.728, 21.052], [4.722, 8.725, 23.402], [0.424, 1.506, 19.37], [5.83, 10.481, 23.118], [9.592, 10.309, 19.298], [2.055, 3.478, 24.503], [5.836, 6.976, 23.104], [2.132, 5.332, 20.712], [8.916, 3.534, 18.044], [6.375, 9.655, 10.114], [3.286, 8.989, 17.257], [8.975, 3.505, 16.665], [5.944, 4.784, 20.615], [1.01, 5.391, 17.445], [4.698, 5.099, 21.115], [5.114, 0.938, 12.362], [4.331, 7.405, 19.122], [7.012, 7.584, 17.597], [4.025, 5.915, 14.492], [7.149, 6.408, 11.55], [4.045, 0.718, 14.576], [7.128, 1.837, 20.997], [4.941, 1.228, 16.291], [10.096, 1.319, 14.336], [6.285, 3.775, 19.736], [5.672, 10.215, 12.297], [4.393, 1.431, 13.391], [6.513, 8.28, 14.377], [3.204, 4.295, 16.546], [9.902, 6.159, 15.634], [7.986, 0.282, 17.038], [1.741, 7.318, 19.152], [1.09, 3.981, 15.083], [3.734, 1.667, 15.731], [3.058, 10.161, 14.357]]}, "structure_after_r2SCAN": {"cell_angstrom": [10.5, 10.5, 30.0], "elements": "Si Si Si O Si O Si O O O O Si Si Si Si O O Si O Si Si O O Si O Si O O Si O O Si O Si O Si Si O Si Si Si O O O O O O O O Si O O O O Si O O O O O O O O O O O O O O O O O O Hf Hf O O O O O O O O O Hf O O O O O O O O Hf O O O Hf O Hf O O Hf O Hf Hf Hf O O O Hf O O Hf Hf O O Hf O O Hf Hf O O O Hf Hf O O Hf Hf O Hf O O O O Hf Hf O O Hf O O B Ba Ba O B O O B O B O O B O B O O O O Ba Ba Ba Ba O O O O", "tags": "101111000111011101011101101001101000010001110000010101001001000001010111211112112111222122212111221211221122222222112222112121111211212112121221111111111111111111111111111", "positions_angstrom": [[3.44, 6.356, 13.06], [4.583, 10.281, 5.983], [5.676, 6.02, 10.901], [0.716, 9.18, 9.414], [9.644, 10.26, 13.678], [8.49, 4.084, 9.876], [7.96, 3.932, 8.369], [3.571, 0.845, 5.225], [2.392, 4.998, 7.487], [0.685, 0.983, 10.669], [5.688, 6.899, 9.489], [8.685, 6.746, 11.788], [2.43, 1.911, 5.742], [1.652, 10.262, 10.276], [4.712, 3.052, 10.341], [2.915, 0.465, 9.532], [4.439, 0.126, 7.586], [2.275, 4.747, 10.756], [9.932, 1.533, 7.241], [9.733, 4.094, 10.949], [9.653, 1.144, 11.095], [4.639, 6.7, 11.908], [4.771, 2.489, 8.764], [2.069, 9.234, 13.167], [5.52, 4.445, 10.56], [3.667, 1.329, 8.388], [2.88, 5.906, 9.709], [2.744, 3.464, 5.314], [8.448, 7.494, 6.54], [8.612, 7.599, 13.075], [2.26, 9.569, 11.578], [3.612, 7.319, 6.27], [2.45, 5.341, 12.228], [7.721, 10.218, 5.801], [0.664, 5.128, 5.621], [2.115, 6.365, 8.318], [6.062, 6.389, 8.008], [9.485, 2.646, 11.634], [2.249, 4.91, 5.862], [8.604, 1.15, 8.095], [9.87, 1.815, 5.638], [3.156, 3.384, 10.597], [9.085, -0.012, 12.06], [9.243, 7.617, 10.442], [9.361, 3.34, 5.3], [0.924, 1.578, 5.173], [7.606, 2.42, 7.91], [9.434, 7.773, 7.818], [8.337, 8.736, 5.499], [10.269, 7.852, 9.205], [4.711, 6.505, 7.148], [5.373, 1.828, 11.148], [7.852, 10.403, 7.414], [6.922, 7.481, 18.639], [9.651, 4.77, 6.044], [9.295, 4.494, 7.616], [0.664, 6.556, 8.962], [6.132, 10.405, 5.456], [3.072, 6.178, 5.214], [9.494, 5.345, 11.93], [4.128, 8.732, 5.684], [7.008, 7.414, 7.234], [8.808, 6.131, 5.709], [6.715, 4.896, 7.998], [2.352, 7.602, 7.28], [0.497, 9.314, 13.553], [8.712, 0.802, 5.058], [2.552, 7.707, 13.306], [2.51, 1.845, 7.369], [8.799, 0.855, 9.67], [8.532, 9.736, 14.655], [0.754, 4.248, 10.408], [8.468, 2.106, 24.409], [3.012, 7.472, 20.255], [8.105, 0.462, 20.391], [0.691, 2.085, 16.942], [4.217, 10.765, 18.774], [8.438, 3.857, 22.454], [5.131, 0.37, 15.115], [5.479, 2.052, 16.897], [0.783, 9.092, 24.482], [9.593, 7.544, 18.842], [6.981, 5.673, 20.7], [0.877, 3.828, 19.138], [4.592, 5.594, 22.939], [8.471, 9.098, 24.418], [8.435, 10.846, 22.462], [1.815, 9.112, 20.778], [5.712, 3.848, 22.642], [3.222, 2.099, 24.421], [8.441, 7.356, 22.453], [4.282, 2.029, 20.809], [0.468, 7.351, 22.653], [2.678, 3.755, 20.304], [8.928, 4.986, 18.274], [9.548, 5.596, 20.747], [3.223, 9.09, 24.409], [7.182, 7.348, 24.035], [1.72, 1.936, 20.507], [9.848, 5.602, 22.94], [8.71, 2.718, 18.348], [6.075, 8.9, 17.008], [7.176, 3.852, 24.035], [3.189, 7.328, 22.461], [8.215, 7.347, 20.324], [2.94, 10.82, 20.372], [9.848, 9.097, 22.952], [3.182, 10.851, 22.464], [3.183, 3.839, 22.455], [3.221, 5.585, 24.415], [9.848, 2.1, 22.947], [0.781, 2.1, 24.477], [0.778, 5.6, 24.473], [7.179, 10.85, 24.043], [5.644, 9.16, 19.176], [7.416, 7.062, 16.269], [0.46, 3.85, 22.656], [1.933, 10.846, 24.052], [6.032, 9.095, 24.466], [0.461, 10.847, 22.669], [8.23, 3.87, 20.256], [-0.045, 2.768, 15.32], [6.027, 5.599, 24.464], [1.537, 10.644, 18.71], [8.468, 5.606, 24.406], [0.414, 5.851, 18.873], [5.38, 2.169, 19.107], [3.686, 3.347, 18.683], [6.696, 0.452, 18.875], [1.931, 7.342, 24.046], [0.311, 9.125, 19.392], [4.377, 9.139, 20.84], [4.591, 2.099, 22.945], [9.544, 9.09, 20.906], [6.029, 2.105, 24.468], [9.542, 2.135, 20.73], [7.093, 9.098, 20.596], [4.599, 9.094, 22.942], [0.319, 1.884, 18.956], [5.707, 10.849, 22.658], [9.457, 10.684, 18.833], [1.932, 3.846, 24.044], [5.714, 7.344, 22.644], [1.999, 5.712, 20.286], [8.826, 3.844, 17.554], [6.918, 9.424, 10.478], [3.02, 9.277, 16.949], [8.864, 3.72, 16.167], [5.828, 5.131, 20.155], [0.962, 5.745, 17.023], [4.577, 5.435, 20.641], [5.034, 0.946, 12.227], [4.18, 7.79, 18.686], [6.848, 7.736, 17.271], [4.137, 5.933, 14.392], [7.164, 6.335, 11.378], [3.86, 0.772, 14.341], [7.004, 2.211, 20.552], [4.759, 1.452, 15.954], [10.128, 1.247, 14.055], [6.184, 4.14, 19.256], [5.622, 10.239, 12.25], [4.132, 1.433, 13.106], [6.27, 8.35, 14.398], [3.018, 4.367, 16.313], [9.7, 6.323, 15.403], [7.812, 0.694, 16.659], [1.594, 7.696, 18.716], [0.948, 4.157, 14.609], [3.485, 1.73, 15.433], [2.942, 10.132, 14.184]]}, "run_times": ["melt and quench of 2 cells with the learned potential PET-MAD, 64 runs (171 atoms): 2,115 to 7,243 s each on 4 vCPUs (AMD EPYC, Intel Xeon).", "r²SCAN relaxation, 126 runs (171 atoms): 145 to 894 s each on 16 vCPUs (AMD EPYC, Intel Xeon).", "HSE06 single point, 4 runs (171 atoms): 556 to 896 s each on 16 vCPUs (AMD EPYC, Intel Xeon)."]}